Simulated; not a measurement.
{"formula": "Ti4ZnBi", "space_group": "Cmmm", "property": "relaxed structure and formation energy", "method": {"name": "r²SCAN", "program": "our DFT code", "known_error": "On alloys and other crystals with few anions or none in our tests, it missed measured formation enthalpies by 0.05 eV per atom and volumes by 1.5% on average. Its competing phases and elements may have used any of our builds. Put on one zero, their energies agreed within 0.13 meV per atom in nine of ten, but about one magnetic run in fifty ended in another state."}, "notes": ["A learned potential took the relaxation's first steps, and DFT finished it. No distortion of lower symmetry was looked for, except any that an order of spins or orbitals brings, so the crystal may be unstable against one.", "The values with spin–orbit coupling rest on a further run, with no atom moved and the spins started along c. All the others leave it out. In our tests on six compounds, our DFT code and VASP differed by 0.01 eV per atom on average in the coupling's effect on the formation energy.", "The hull is built from a list of measured and predicted phases of these elements, in the same method. Most of those were relaxed by a learned potential and then loosely by DFT, which in a few left the potential's cell as it was.", "In our tests the cohesive energies of 22 transition metals missed by 0.4 eV per atom on average, and a compound carries its elements' errors in proportion.", "Without spin–orbit coupling, which lowers free atoms of Tl, Pb, Bi and Po, the cohesive energy is too high.", "The states at the Fermi level are averaged over about 0.1 eV.", "A label such as Ti1 counts that element's sites, in the structure's order.", "The formation energy is relative to ω-Ti (lower in r²SCAN than its usual form), hcp Zn and rhombohedral Bi.", "Our list of phases has no other structure of this formula, so none was compared."], "caution": "Some of these results are doubtful; see the notes after them.", "values": {"formation_energy_eV_per_atom": -0.138, "energy_above_hull_meV_per_atom": 75, "cohesive_energy_eV_per_atom": 3.89, "band_gap_eV": 0.0, "states_at_fermi_level_per_eV_per_atom": 0.5, "unenhanced_sommerfeld_coefficient_mJ_per_K2_per_mol_of_atoms": 1.18, "density_g_per_cm3": 7.21, "volume_Å3_per_atom": 17.88, "magnetic_order": "antiferromagnetic", "kind_of_order_is_decided_in_this_method": true, "net_moment_μB_per_formula_unit": 0.0, "formation_energy_with_spin_orbit_eV_per_atom": -0.119, "band_gap_with_spin_orbit_eV": 0.0, "states_at_fermi_level_with_spin_orbit_per_eV_per_atom": 0.5, "dimensions_of_bonding": 3, "is_polar": false, "nearest_neighbours_Å": {"Ti–Ti": 2.77, "Ti–Zn": 2.84, "Ti–Bi": 2.88}, "neighbours": {"Ti1": "9 Ti (4 at 2.77 to 2.79 and 5 at 3.33 to 3.37 Å), 2 Bi at 2.88 Å and 3 Zn (2 at 2.94 and 1 at 3.06 Å)", "Ti2": "9 Ti at 2.77 to 3.37 Å, 2 Zn at 2.84 Å and 3 Bi (2 at 2.90 and 1 at 3.13 Å)", "Zn": "10 Ti (4 at 2.84, 4 at 2.94 and 2 at 3.06 Å) and 4 Bi at 3.37 Å", "Bi": "10 Ti (4 at 2.88, 4 at 2.90 and 2 at 3.13 Å) and 4 Zn at 3.37 Å"}, "lowest_mixture_of_other_formulas": [{"formula": "Ti3Bi", "space_group": "C2/m", "share_of_atoms": 0.667, "formation_energy_eV_per_atom": -0.189, "structure_is_from": "our own calculations"}, {"formula": "TiZn", "space_group": "P4/mmm", "share_of_atoms": 0.333, "formation_energy_eV_per_atom": -0.263, "structure_is_by_analogy": true}], "energy_above_that_mixture_meV_per_atom": 75}, "structure": {"cell": {"a": 4.838, "b": 9.448, "c": 4.695}, "sites": [["Ti", "4i", 0, 0.324, 0], ["Ti", "4j", 0, 0.1692, 0.5], ["Zn", "2a", 0, 0, 0], ["Bi", "2c", 0.5, 0, 0.5]], "relaxed_in": "r²SCAN", "before_relaxation": {"source": "a calculated one from the Alexandria database", "space_group": "Cmmm", "cell": {"a": 4.806, "b": 9.404, "c": 4.772}, "sites": [["Ti", "4i", 0, 0.3252, 0], ["Ti", "4j", 0, 0.1693, 0.5], ["Zn", "2a", 0, 0, 0], ["Bi", "2c", 0.5, 0, 0.5]]}}, "notes_on_the_results": {"notes": ["Only some starts reach its moments, and DFT often gives such a metal moments that the real one lacks, so this one's may not be real."]}, "run_times": {"relaxation_and_ground_state": ["The learned potential PET-MAD, first guess at the structure, which DFT may not use (6 atoms): 13 s on 4 vCPUs (AMD EPYC).", "Our DFT code, r²SCAN single point, 14 runs: from 7 s (6 atoms, 288 k-points, light settings) to 36 s (12 atoms, 144 k-points, spin-polarised, light settings) on 4 vCPUs (AMD EPYC), summing to 4.6 min.", "Our DFT code, r²SCAN single point, 6 runs (spin-polarised): from 11 s (12 atoms, 144 k-points, light settings) to 38 s (24 atoms, 72 k-points, light settings) on 16 vCPUs (AMD EPYC), summing to 2.0 min.", "Our DFT code, r²SCAN relaxation, 3 runs (6 atoms, 360 k-points, spin-polarised, 5 steps): 15 to 18 s each on 16 vCPUs (AMD EPYC), summing to 48 s.", "Our DFT code, r²SCAN relaxation (6 atoms, 360 k-points, 5 steps): 13 s on 4 vCPUs (AMD EPYC).", "Our DFT code, r²SCAN single point with band energies (6 atoms, 900 k-points, bands at 342 k-points, spin-polarised): 21 s on 16 vCPUs (AMD EPYC).", "Our DFT code, r²SCAN single point with density of states (6 atoms, 162 k-points, 1,296-point k-mesh for the density of states, spin-polarised): 17 s on 16 vCPUs (AMD EPYC).", "Our DFT code, r²SCAN+SOC single point with density of states (6 atoms, 162 k-points, 1,296-point k-mesh for the density of states): 47 s on 16 vCPUs (AMD EPYC).", "Together these used 88 vCPU-minutes."]}}